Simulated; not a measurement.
{"formula": "Ba2HgSbP", "space_group": "P2_1/m", "property": "Bader charges", "method": {"name": "r²SCAN+rVV10, with Bader's analysis of the density", "program": "our DFT code", "known_error": "In our tests on over 100 crystals, our DFT code's and VASP's mean charges of an element differed by 0.01 e in the median, and by about 0.3 e at most, in perchlorates, where our DFT code's match a calculation with all the electrons."}, "notes": ["A Bader charge is not an oxidation state: in a salt it's usually smaller, and in an alloy it also counts how the atoms share the space.", "Our own script averages the atoms' charges, and gives any maximum of the density on a bond between two like atoms of a non-metal or metalloid to those atoms.", "The values leave out spin–orbit coupling."], "caution": "The crystal's structure or ground state is in some doubt; see the notes after the results.", "values": {"mean_charges_e": {"Ba": 1.35, "Hg": -0.34, "Sb": -0.98, "P": -1.38}, "mean_basin_volumes_Å3": {"Ba": 30.2, "Hg": 31.3, "Sb": 49.1, "P": 35.2}}, "structure": {"cell": {"a": 7.942, "b": 4.709, "c": 9.798, "beta": 106.19}, "sites": [["Ba", "2e", 0.1886, 0.25, 0.3957], ["Ba", "2e", 0.2311, 0.25, 0.9714], ["Hg", "2e", 0.5169, 0.25, 0.7357], ["Sb", "2e", 0.6921, 0.25, 0.303], ["P", "2e", 0.8397, 0.25, 0.8256]], "relaxed_in": "r²SCAN+rVV10", "starting_structure": "a calculated one from the Alexandria database"}, "ground_state": {"method": "r²SCAN+rVV10", "program": "our DFT code", "energy_above_hull_meV_per_atom": 12, "magnetic_order": "none"}, "notes_on_the_results": {"notes": ["The remaining notes are on the crystal's structure and ground state.", "In r²SCAN+rVV10, a gap as narrow as this crystal's is often half the real one, or less."]}, "run_times": {"this_property": ["Our DFT code, r²SCAN+rVV10 single point with Bader charges (10 atoms, 120 k-points): 16 s on 16 vCPUs (Intel Xeon)."]}}